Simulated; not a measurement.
{"formula": "NpSe2I2", "space_group": "C2/m", "property": "altermagnetism and spin splitting", "method": {"name": "r²SCAN+rVV10", "program": "dft", "known_error": "Its classing of a given order agreed with a second analysis for all 137 antiferromagnets in our tests, so it is as sure as the calculated order and structure."}, "notes": ["These values belong to the calculated collinear order, which may well not be the real one, and another order would have others.", "The values leave out spin–orbit coupling.", "The remaining notes are on the crystal's structure and ground state.", "A partly filled 5f shell has several states in r²SCAN, and a calculation can end in one that is up to 0.1 eV per atom above the lowest, with another gap and another ranking of the magnetic orders.", "The moments on neptunium are the spins alone, without the orbital moment, which opposes the spin and is usually as large or larger. The real moments on neptunium, and their order, may be quite different, or they may vanish.", "r²SCAN puts the filled 5f levels of neptunium too high and the empty ones too low, so the real gap may be much wider than r²SCAN's, as it was by 1.5 to 2 eV in our tests of three dioxides.", "r²SCAN+rVV10 can choose the wrong magnetic order, or give one to a crystal that really has none."], "caution": "The crystal's structure or ground state is in some doubt; see the notes after the results.", "structure": {"cell": {"a": 7.54, "b": 13.553, "c": 7.564, "beta": 111.61}, "sites": [["Np", "4g", 0, 0.1423, 0], ["Se", "4i", 0.1164, 0, 0.3099], ["Se", "4i", 0.3097, 0, 0.132], ["I", "8j", 0.2428, 0.1932, 0.7496]], "relaxed_in": "r²SCAN+rVV10", "starting_structure": "a calculated one from the Alexandria database"}, "values": {"is_altermagnet": false, "largest_spin_moment_within_a_sphere_μB": 3.19}, "ground_state": {"method": "r²SCAN+rVV10", "program": "dft", "energy_above_hull_meV_per_atom": 32, "magnetic_order": "antiferromagnetic"}, "notes_on_the_results": {"notes": ["In the calculated order, spins are opposed in all of the Np–Np pairs at 3.86 Å and in half at 4.77 Å. The real crystal's pattern can be another.", "It isn't an altermagnet, since a translation takes one spin's atoms to the other's, which makes the two spins' bands the same at every k-point. None of the orders that were searched is one.", "The remaining notes are on the crystal's structure and ground state.", "Another structure of this formula, one from Alexandria in space group P-1, lies 6 meV per atom below the crystal.", "In its magnetic order, a distortion strains the crystal by up to 0.3% and shifts atoms by up to 0.04 Å, which is averaged out in the structure that is given.", "The ground state's band edges weren't searched for again with spin–orbit coupling, so its gap with that may be too wide."]}}